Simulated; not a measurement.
{"formula": "NaTa3O8", "space_group": "Ibam", "property": "Bader charges", "method": {"name": "r²SCAN, with Bader's analysis of the density", "program": "our DFT code", "known_error": "In our tests on over 100 crystals, our DFT code's and VASP's mean charges of an element differed by 0.01 e in the median, and by about 0.3 e at most, in perchlorates, where our DFT code's match a calculation with all the electrons."}, "notes": ["Sites are numbered by element in the order of the structure's list, and are given only where an element's atoms differ by 0.05 e or more.", "A Bader charge is not an oxidation state: in a salt it's usually smaller, and in an alloy it also counts how the atoms share the space.", "Our own script averages the atoms' charges, and gives any maximum of the density on a bond between two like atoms of a non-metal or metalloid to those atoms.", "The values leave out spin–orbit coupling.", "The remaining notes are on the crystal's structure and ground state.", "A real form can lie above another if it is made at high pressure or temperature. DFT can also misrank two forms, as r²SCAN puts rutile above anatase, and hcp Co above bcc.", "In a wide-gap oxide of Ti, V, Nb, Ta, Mo or W, the gap in r²SCAN is typically 0 to 15% below the measured edge of absorption, by our tests."], "caution": "The crystal's structure or ground state is in some doubt; see the notes after the results.", "values": {"mean_charges_e": {"Na": 0.9, "Ta": 3.05, "O": -1.26}, "charges_of_unlike_sites_e": {"O1": -1.28, "O2": -1.21, "O3": -1.27}, "mean_basin_volumes_Å3": {"Na": 8.7, "Ta": 8.8, "O": 12.2}}, "structure": {"cell": {"a": 7.244, "b": 10.411, "c": 7.024}, "sites": [["Na", "4a", 0, 0, 0.25], ["Ta", "4b", 0.5, 0, 0.25], ["Ta", "8j", 0.2395, 0.2628, 0], ["O", "8j", 0.0112, 0.8272, 0], ["O", "8j", 0.115, 0.4298, 0], ["O", "16k", 0.1947, 0.358, 0.2968]], "relaxed_in": "r²SCAN", "starting_structure": "a measured one from the Crystallography Open Database"}, "ground_state": {"method": "r²SCAN", "program": "our DFT code", "energy_above_hull_meV_per_atom": 8, "magnetic_order": "none"}, "notes_on_the_results": {"notes": ["The remaining notes are on the crystal's structure and ground state.", "The crystal lies 8 meV per atom above another structure of this formula, one built by analogy with a form of LiTa₃O₈, in space group C2/c."]}, "run_times": {"this_property": ["Our DFT code, r²SCAN single point with Bader charges (24 atoms, 144 k-points): 33 s on 4 vCPUs (AMD EPYC)."]}}